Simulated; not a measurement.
{"material": "amorphous Hf₆₁Ba₂₇W₁₂ oxide", "family": "optical oxide films and glasses", "design": {"base": "Hf", "second": "W", "second_percent": 12, "third": "Ba", "third_percent": 27, "fourth": null, "fourth_percent": 0}, "nominal_atomic_percent": {"Ba": 9.47, "Hf": 21.4, "O": 64.91, "W": 4.21}, "method": "One cell of this glass, which learned potentials quenched from the melt and DFT then relaxed. One cell's values scatter about the glass's. Springs kept the hot anions from pairing. So fast a quench leaves more disorder than a real glass has, and the composition may really crystallise or unmix. VASP then calculated the cells in r²SCAN+rVV10 at one k-point, without spin. A cell counts as relaxed if no force is over 0.15 eV/Å. A learned potential proposes how the ions follow a strain or a field, and directions in which it slides are pinned. That can leave one cell's modulus a fifth too high. The moduli are Voigt's averages, an upper bound. Neighbours are counted within 1.32 times the cation's usual distance to its three nearest anions, and their means are over the cations. The mean bond length averages each kind of bond's median. The formation energy is from the elements' crystals and molecules, whose runs had their own cutoff and k-meshes, with no correction. The electrons' responses are plain r²SCAN's. The spectrum is of independent electrons on a finer mesh, with the empty bands raised by HSE06's shift. Tauc's line is fitted where α is 30,000 to 200,000 per cm, and no gap is given where it ends well below the cells' lowest transitions. The index is at 633 nm, from ε∞ in a finite field, with that spectrum's dispersion.", "check_against_measurements": {"summary": "Against measurements on dense films and bulk glasses of oxides and oxynitrides, this method's mean error, and its root-mean-square error in a change, were: density 1% low and 5% (45 cases); Young's modulus 18% low and 21% (29 cases); index 1% high and 3% (34 cases); dielectric constant κ 3% low and 37% (76 cases); Tauc gap 13% low and 23% (31 cases, and 1 with no value). Over amorphous materials of all sorts, they were 1% high and 2% for 50 bond lengths, and 1% high and 13% for 53 coordination numbers. No formation energy or thermal conductivity was compared.", "properties": {"density": {"bar": "met", "least_change_taken_as_resolved": "12%"}, "Young's modulus": {"bar": "missed, with an error in a change of 21% (23% among films), against a bar of 11% and 64% for predicting no change", "least_change_taken_as_resolved": "26%"}, "refractive index": {"bar": "missed, with an error in a change of 4.1% among films, against a bar of 3.5% and 19% for predicting no change", "least_change_taken_as_resolved": "7%"}, "dielectric constant κ": {"bar": "missed, with an error in a change of 37% (45% among films), against a bar of 15% and 90% for predicting no change", "least_change_taken_as_resolved": "57%"}, "Tauc gap": {"bar": "missed, with an error in a change of 23%, against a bar of 9% and 39% for predicting no change", "least_change_taken_as_resolved": "26%"}, "mean bond length": {"bar": "missed, with an error in a change of 2.7% among films, against a bar of 2% and 22% for predicting no change", "least_change_taken_as_resolved": "4%"}, "mean coordination number": {"bar": "missed, with an error in a change of 13% (15% among films), against a bar of 10% and 69% for predicting no change", "least_change_taken_as_resolved": "17%"}}}, "atoms_in_the_cell": {"Ba": 9, "Hf": 21, "O": 63, "W": 4}, "density_g_per_cm3": 7.493, "youngs_modulus_gpa": 75.81, "mean_coordination": 6.235, "mean_bond_length_angstrom": 2.288, "formation_energy_ev_per_atom": -3.417, "static_dielectric_constant": 13.764, "refractive_index": 1.948, "tauc_gap_ev": 4.48, "bulk_modulus_gpa": 69.974, "shear_modulus_gpa": 28.728, "electronic_dielectric_constant": 3.675, "hse06_gap_between_levels_at_gamma_ev": 3.99, "failures": [], "structure_from_the_learned_potential": {"cubic_cell_side_angstrom": 11.441, "positions_angstrom": {"Ba": [[5.706, 2.999, 10.775], [0.358, 6.151, 3.211], [7.518, 2.139, 3.622], [6.54, 0.902, 7.459], [6.604, 5.755, 4.963], [0.217, 8.875, 8.077], [3.861, 6.314, 8.337], [1.37, 2.332, 1.46], [4.105, 10.558, 9.725]], "Hf": [[7.678, 5.728, 9.203], [1.142, 9.862, 4.372], [3.096, 4.154, 5.045], [11.424, 5.451, 9.948], [7.293, 8.658, 8.02], [10.955, 5.51, 6.745], [5.776, 7.097, 0.391], [9.398, 7.495, 0.002], [0.369, 2.787, 5.183], [3.96, 1.073, 4.631], [8.74, 4.856, 1.446], [9.546, 8.708, 5.207], [6.613, 9.853, 4.744], [11.221, 1.931, 8.701], [9.962, 0.424, 5.961], [10.403, 10.598, 2.058], [3.173, 2.155, 7.678], [3.705, 7.53, 3.306], [3.805, 9.726, 6.275], [8.687, 3.504, 7.235], [7.467, 10.427, 11.097]], "O": [[10.265, 1.604, 4.484], [3.789, 3.94, 6.975], [8.995, 9.468, 0.56], [5.29, 6.893, 2.264], [9.034, 8.94, 7.208], [8.243, 0.807, 10.806], [0.803, 4.988, 0.488], [10.671, 7.094, 5.542], [2.618, 6.248, 1.968], [4.023, 8.81, 7.974], [0.493, 11.312, 3.076], [3.825, 9.374, 1.834], [5.985, 5.658, 10.301], [4.623, 1.731, 8.927], [1.966, 9.107, 6.158], [10.466, 9.109, 3.442], [2.43, 2.144, 5.638], [3.75, 6.019, 4.647], [4.755, 8.795, 4.634], [1.834, 8.255, 3.504], [7.628, 6.475, 0.786], [6.177, 9.776, 6.684], [11.027, 10.185, 5.787], [7.471, 3.742, 8.83], [3.86, 0.312, 6.814], [1.764, 9.566, 10.005], [8.058, 7.806, 9.814], [7.943, 4.637, 3.143], [5.701, 0.149, 0.25], [10.992, 0.604, 0.579], [11.317, 11.373, 9.492], [4.479, 2.995, 4.175], [10.15, 3.183, 1.616], [4.299, 0.62, 2.527], [1.482, 3.551, 3.668], [10.312, 2.451, 10.488], [5.935, 9.113, 0.234], [6.576, 6.817, 7.763], [7.879, 3.047, 0.679], [8.441, 10.781, 5.095], [0.231, 9.603, 0.761], [6.495, 10.289, 2.668], [2.865, 10.869, 4.484], [8.922, 0.609, 1.915], [2.106, 5.289, 9.917], [10.012, 6.409, 1.583], [3.801, 6.805, 11.154], [9.242, 1.497, 7.59], [7.711, 8.152, 4.69], [8.946, 5.547, 7.447], [1.182, 4.625, 5.949], [11.091, 7.367, 10.463], [1.706, 2.162, 8.972], [9.338, 5.433, 10.503], [3.513, 3.957, 0.573], [5.787, 0.351, 4.888], [10.865, 3.938, 8.414], [10.173, 3.87, 5.742], [7.305, 3.132, 5.976], [0.467, 6.377, 8.215], [2.268, 0.278, 0.017], [6.914, 10.268, 9.24], [0.207, 1.412, 6.746]], "W": [[2.633, 5.463, 0.289], [0.854, 10.765, 10.955], [5.044, 10.647, 1.713], [9.365, 1.864, 0.499]]}}, "structure_relaxed_by_dft": {"cubic_cell_side_angstrom": 11.424, "positions_angstrom": {"Ba": [[5.703, 2.99, 10.766], [0.352, 6.127, 3.196], [7.484, 2.136, 3.616], [6.545, 0.898, 7.443], [6.59, 5.747, 4.984], [0.198, 8.857, 8.081], [3.858, 6.299, 8.297], [1.396, 2.349, 1.421], [4.097, 10.579, 9.695]], "Hf": [[7.655, 5.711, 9.179], [1.148, 9.827, 4.388], [3.097, 4.147, 5.014], [11.372, 5.452, 9.932], [7.244, 8.651, 8.019], [10.936, 5.489, 6.717], [5.765, 7.11, 0.35], [9.347, 7.507, 0.018], [0.376, 2.773, 5.156], [3.956, 1.062, 4.611], [8.713, 4.864, 1.464], [9.528, 8.693, 5.211], [6.615, 9.823, 4.714], [11.196, 1.907, 8.697], [9.959, 0.424, 5.953], [10.411, 10.578, 2.069], [3.162, 2.148, 7.654], [3.701, 7.516, 3.286], [3.828, 9.709, 6.26], [8.692, 3.48, 7.252], [7.446, 10.456, 11.086]], "O": [[10.26, 1.588, 4.458], [3.762, 3.942, 6.957], [8.972, 9.484, 0.571], [5.265, 6.867, 2.213], [8.999, 8.89, 7.215], [8.232, 0.853, 10.793], [0.786, 5.006, 0.476], [10.643, 7.073, 5.524], [2.611, 6.235, 1.96], [4.084, 8.801, 7.974], [0.529, 11.288, 3.079], [3.812, 9.346, 1.866], [5.961, 5.639, 10.281], [4.613, 1.738, 8.9], [1.973, 9.096, 6.185], [10.472, 9.1, 3.456], [2.424, 2.136, 5.614], [3.758, 6.012, 4.643], [4.77, 8.755, 4.628], [1.826, 8.207, 3.536], [7.602, 6.47, 0.799], [6.175, 9.761, 6.657], [11.004, 10.16, 5.799], [7.448, 3.725, 8.825], [3.867, 0.313, 6.792], [1.765, 9.533, 9.992], [7.963, 7.795, 9.835], [7.961, 4.645, 3.188], [5.686, 0.18, 0.239], [10.995, 0.589, 0.576], [11.31, 11.348, 9.485], [4.506, 2.99, 4.179], [10.154, 3.195, 1.623], [4.286, 0.637, 2.524], [1.511, 3.539, 3.64], [10.352, 2.469, 10.499], [5.897, 9.145, 0.233], [6.557, 6.798, 7.733], [7.873, 3.059, 0.713], [8.431, 10.757, 5.111], [0.236, 9.555, 0.783], [6.478, 10.296, 2.659], [2.889, 10.814, 4.479], [8.936, 0.625, 1.927], [2.074, 5.322, 9.879], [9.991, 6.42, 1.576], [3.788, 6.827, 11.11], [9.259, 1.475, 7.614], [7.713, 8.132, 4.635], [8.927, 5.521, 7.438], [1.172, 4.62, 5.906], [11.023, 7.374, 10.423], [1.705, 2.148, 8.963], [9.297, 5.434, 10.491], [3.497, 3.966, 0.524], [5.777, 0.329, 4.866], [10.832, 3.917, 8.401], [10.154, 3.834, 5.75], [7.318, 3.075, 5.98], [0.432, 6.365, 8.194], [2.287, 0.254, 0.051], [6.917, 10.288, 9.224], [0.224, 1.405, 6.725]], "W": [[2.62, 5.485, 0.264], [0.862, 10.729, 10.961], [5.018, 10.637, 1.697], [9.373, 1.874, 0.517]]}}, "run_times": ["melt and quench on the learned potential PET-MAD-S 1.6 (with VASP's single points, to correct its pressure), 6 runs (97 to 102 atoms): 3,975 to 13,395 s each on 4 vCPUs (AMD EPYC, Intel Xeon).", "r²SCAN+rVV10 relaxation in VASP, 6 runs (97 to 102 atoms): 568 to 3,973 s each on 16 vCPUs (AMD EPYC).", "r²SCAN response to a field in VASP, 4 runs (97 to 99 atoms): 1,523 to 4,373 s each on 16 vCPUs (AMD EPYC, Intel Xeon).", "r²SCAN+rVV10 force constants in VASP, 4 runs (97 to 99 atoms): 928 to 1,326 s each on 16 vCPUs (AMD EPYC).", "r²SCAN+rVV10 elastic constants in VASP, 6 runs (97 to 102 atoms): 1,089 to 1,739 s each on 16 vCPUs (AMD EPYC, Intel Xeon).", "HSE06 levels in VASP, 4 runs (97 to 99 atoms): 344 to 431 s each on 16 vCPUs (AMD EPYC, Intel Xeon).", "r²SCAN optical spectrum in VASP, 4 runs (97 to 99 atoms): 562 to 1,301 s each on 16 vCPUs (AMD EPYC, Intel Xeon)."]}